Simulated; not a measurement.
{"formula": "BiVO4", "space_group": "Cmcm", "property": "refractive index and optical absorption", "method": {"name": "r²SCAN with spin–orbit coupling, by independent particles, with the shift that would give HSE06's gap without the coupling, and without excitons, local fields or phonons", "program": "dft", "known_error": "In our tests it missed 15 measured gaps of compounds of Tl, Pb or Bi by 0.4 eV on average, mostly too low, and eight refractive indices were 4% too high."}, "notes": ["Each transition is smeared by 0.1 eV, which limits how well an onset is placed.", "The onsets share the error of HSE06's gap. In our tests on 25 oxides of early transition metals to which it gave 2 to 4 eV, HSE06 missed the measured gap, mostly an edge of absorption, by 0.4 eV on average, and was usually too wide.", "The remaining notes are on the crystal's structure and ground state.", "With spin–orbit coupling a gap in r²SCAN is usually too narrow, so it needn't be nearer the real one than the gap without."], "structure": {"cell": {"a": 5.887, "b": 8.804, "c": 7.422}, "sites": [["Bi", "4a", 0, 0, 0], ["V", "4c", 0, 0.3647, 0.25], ["O", "8f", 0, 0.2579, 0.0636], ["O", "8g", 0.2492, 0.4749, 0.25]], "relaxed_in": "r²SCAN", "starting_structure": "a calculated one from the Alexandria database"}, "values": {"refractive_index_at_long_wavelengths": 2.22, "electronic_permittivity": 4.91, "refractive_index_at_589_nm": 2.33, "refractive_index_at_589_nm_by_polarisation": {"along a": 2.3, "along b": 2.29, "along c": 2.39}, "birefringence_at_long_wavelengths": 0.09, "birefringence_at_589_nm": 0.096, "abbe_number": 14, "onset_of_direct_absorption_at_1_per_μm_eV": 3.17, "onset_above_band_gap_eV": 0.16, "onset_of_direct_absorption_at_10_per_μm_eV": 3.64, "direct_absorption_at_589_nm_per_μm": 0, "efficiency_of_an_ideal_solar_cell_0.5_μm_thick_by_direct_absorption_percent": 3.1}, "measured": ["Measured on BiVO4 (phase not stated): refractive index 2.45 (single crystal, at 670 nm, mean refractive index).", "Measured on BiVO4 (phase not stated): refractive index 2.45 (at 670 nm, mean index)."], "ground_state": {"method": "r²SCAN", "program": "dft", "energy_above_hull_meV_per_atom": 55, "magnetic_order": "none"}, "notes_on_the_results": {"notes": ["Every transition is moved up by 0.89 eV, which without the coupling would make the least direct gap 3.39 eV, as in HSE06. The coupling narrows r²SCAN's least direct gap by 0.32 eV, to 2.18 eV, which the shift makes 3.07 eV. It narrows r²SCAN's band gap by 0.21 eV, and the same change turns the 3.22 eV in HSE06 into 3.01 eV.", "Some polarisation reaches 1 per μm at 3.07 eV, and at 3.31 eV all of them do, a spread of 0.24 eV. By axis, it is first reached at 3.31 eV along a, 3.27 eV along b and 3.07 eV along c.", "Up to 10 eV, the mean ε₂, smoothed, has peaks of 5.8 at 5.4 eV, 6.0 at 6.0 eV and 7.3 at 7.3 eV.", "Sunlight (AM1.5G) offers 1.8 mA/cm² above the band gap of 3.01 eV, of which a film 500 nm thick on a mirror, with no reflection at its front, absorbs 1.2 by direct transitions. With only the radiative loss of a perfect absorber with that gap, a film's efficiency would be 3.1%.", "Without the coupling, by the same functional and shift, absorption would reach 1 per μm at 3.51 eV, which is 0.29 eV above its band gap of 3.22 eV; the spread between polarisations would be 0.37 eV; the index at 589 nm would be 2.27; the Abbe number would be 16.4; a film's efficiency would be 1.3%.", "HSE06's own gap with the coupling is 2.89 eV, where this spectrum takes 3.01.", "The remaining notes are on the crystal's structure and ground state.", "The crystal lies 55 meV per atom above another structure of this formula, one from the Materials Project in space group I4_1/a.", "Without spin–orbit coupling, a wide gap in r²SCAN of an oxide of Bi is typically within about 10% of the measured edge of absorption."]}, "run_times": {"this_property": ["r²SCAN single point (12 atoms, 48 k-points): 7 s on 4 vCPUs (AMD EPYC).", "HSE06 single point with band energies (12 atoms, 63 k-points, bands at 4 k-points): 24 s on 16 vCPUs (AMD EPYC).", "r²SCAN+SOC single point with band energies (12 atoms, 48 k-points, with a search for the band edges over many further k-points): 10 s on 16 vCPUs (AMD EPYC).", "r²SCAN+SOC single point with independent-particle optics (12 atoms, 90 k-points, 5,760-point k-mesh for the optics, 100 empty bands): 27 min on 32 vCPUs (AMD EPYC).", "r²SCAN single point with independent-particle optics (12 atoms, 90 k-points, 5,760-point k-mesh for the optics, 50 empty bands): 3.0 min on 16 vCPUs (AMD EPYC).", "r²SCAN single point with independent-particle optics (12 atoms, 96 k-points, 50 empty bands): 3.2 min on 4 vCPUs (AMD EPYC).", "Together these used 15 vCPU-hours."]}}